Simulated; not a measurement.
{"formula": "Gd5Pt2In4", "space_group": "Pbam", "property": "relaxed structure and formation energy", "method": {"name": "r²SCAN", "program": "dft", "known_error": "On alloys and other crystals with few anions or none in our tests, it missed measured formation enthalpies by 0.05 eV per atom and volumes by 1.5% on average. Its competing phases and elements may have used any of our builds. Put on one zero, their energies agreed within 0.13 meV per atom in nine of ten, but about one magnetic run in fifty ended in another state."}, "notes": ["A learned potential took the relaxation's first steps, and DFT finished it. No distortion of lower symmetry was looked for, except any that an order of spins or orbitals brings, so the crystal may be unstable against one.", "The values with spin–orbit coupling rest on a further run, with no atom moved and the spins started along c. All the others leave it out.", "The hull is built from a list of measured and predicted phases of these elements, in the same method. Most of those were relaxed by a learned potential and then loosely by DFT, which in a few left the potential's cell as it was.", "In our tests the cohesive energies of 22 transition metals missed by 0.4 eV per atom on average, and a compound carries its elements' errors in proportion.", "The states at the Fermi level are averaged over about 0.1 eV.", "A label such as Gd1 counts that element's sites, in the structure's order.", "The formation energy is relative to ferromagnetic hcp Gd, fcc Pt and tetragonal In.", "Our list of phases has no other structure of this formula, so none was compared.", "r²SCAN can choose the wrong magnetic order in a metal."], "caution": "Some of these results are doubtful; see the notes after them.", "values": {"formation_energy_eV_per_atom": -0.896, "energy_above_hull_meV_per_atom": 0, "cohesive_energy_eV_per_atom": 4.63, "band_gap_eV": 0.0, "states_at_fermi_level_per_eV_per_atom": 0.51, "unenhanced_sommerfeld_coefficient_mJ_per_K2_per_mol_of_atoms": 1.21, "density_g_per_cm3": 9.93, "volume_Å3_per_atom": 24.87, "magnetic_order": "ferrimagnetic", "kind_of_order_is_decided_in_this_method": false, "net_moment_μB_per_formula_unit": 8.05, "formation_energy_with_spin_orbit_eV_per_atom": -0.89, "band_gap_with_spin_orbit_eV": 0.0, "states_at_fermi_level_with_spin_orbit_per_eV_per_atom": 0.49, "dimensions_of_bonding": 3, "is_polar": false, "nearest_neighbours_Å": {"Gd–Pt": 2.88, "Pt–In": 2.96, "Gd–In": 3.26}, "neighbours": {"Gd1": "8 In (4 at 3.26 and 4 at 3.35 Å) and 4 Gd (2 at 3.42 and 2 at 3.67 Å) [cuboctahedron]", "Gd2": "2 Pt at 2.88 Å (79° apart), 6 In (2 at 3.26, 2 at 3.35 and 2 at 3.43 Å) and 5 Gd at 3.42 to 3.73 Å", "Gd3": "4 Pt (2 at 2.95 and 2 at 2.98 Å), 6 In (2 at 3.34, 2 at 3.37 and 2 at 3.42 Å) and 3 Gd (2 at 3.67 and 1 at 3.73 Å)", "Pt": "6 Gd (2 at 2.88, 2 at 2.95 and 2 at 2.98 Å) and 3 In (1 at 2.96, 1 at 2.99 and 1 at 3.40 Å)", "In1": "2 Pt at 2.96 and 3.40 Å, 3 In (1 at 3.25 and 2 at 3.67 Å) and 8 Gd (2 at 3.34, 4 at 3.35 and 2 at 3.42 Å)", "In2": "1 Pt at 2.99 Å, 3 In (1 at 3.25 and 2 at 3.67 Å) and 8 Gd (4 at 3.26, 2 at 3.37 and 2 at 3.43 Å) [distorted anticuboctahedron]"}, "shortest_distances_of_other_pairs_Å": {"Pt–Pt": 3.67}, "lowest_mixture_of_other_formulas": [{"formula": "Gd11Pt4In9", "space_group": "Cmmm", "share_of_atoms": 0.935, "formation_energy_eV_per_atom": -0.875, "structure_is_by_analogy": true}, {"formula": "GdPtIn", "space_group": "P-62m", "share_of_atoms": 0.039, "formation_energy_eV_per_atom": -1.084, "structure_is_from": "the Materials Project"}, {"formula": "GdPt", "space_group": "Pnma", "share_of_atoms": 0.026, "formation_energy_eV_per_atom": -1.279, "structure_is_from": "the Materials Project"}], "energy_above_that_mixture_meV_per_atom": -2}, "structure": {"cell": {"a": 8.1, "b": 18.402, "c": 3.671}, "sites": [["Gd", "2a", 0, 0, 0], ["Gd", "4g", 0.1224, 0.4174, 0], ["Gd", "4g", 0.2472, 0.2225, 0], ["Pt", "4h", 0.0261, 0.3047, 0.5], ["In", "4h", 0.0675, 0.8505, 0.5], ["In", "4h", 0.2086, 0.57, 0.5]], "relaxed_in": "r²SCAN", "before_relaxation": {"source": "a calculated one from the Open Quantum Materials Database", "space_group": "Pbam", "cell": {"a": 8.105, "b": 18.335, "c": 3.697}, "sites": [["Gd", "2a", 0, 0, 0], ["Gd", "4g", 0.1155, 0.4159, 0], ["Gd", "4g", 0.2424, 0.221, 0], ["Pt", "4h", 0.0241, 0.3042, 0.5], ["In", "4h", 0.0744, 0.8517, 0.5], ["In", "4h", 0.2113, 0.5681, 0.5]]}}, "notes_on_the_results": {"notes": ["The relaxed crystal is itself among the listed phases, one built by analogy with a form of Tb₅Pt₂In₄.", "The magnetic order is undecided, since the lowest states are too close to rank with confidence."]}, "run_times": {"relaxation_and_ground_state": ["The learned potential PET-OMat, first guess at the structure, which DFT may not use (22 atoms): 12 s on 4 vCPUs (AMD EPYC).", "r²SCAN single point (22 atoms, 20 k-points, spin-polarised): 38 s on 4 vCPUs (AMD EPYC).", "r²SCAN single point, 84 runs (spin-polarised): from 19 s (22 atoms, 64 k-points, light settings) to 98 s (44 atoms, 80 k-points) on 16 vCPUs (AMD EPYC), summing to 53 min.", "r²SCAN relaxation, 3 runs (80 k-points, spin-polarised): from 72 s (22 atoms, 6 steps) to 3.0 min (44 atoms, 4 steps) on 16 vCPUs (AMD EPYC), summing to 5.5 min.", "r²SCAN single point with band energies (22 atoms, 160 k-points, bands at 110 k-points, spin-polarised): 2.2 min on 16 vCPUs (AMD EPYC).", "r²SCAN single point with density of states (22 atoms, 32 k-points, 256-point k-mesh for the density of states, spin-polarised): 59 s on 16 vCPUs (AMD EPYC).", "r²SCAN+SOC single point with density of states (22 atoms, 32 k-points, 256-point k-mesh for the density of states): 3.2 min on 16 vCPUs (AMD EPYC).", "Together these used 17 vCPU-hours."]}}